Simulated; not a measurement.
{"formula": "Fr2RbScCl6", "space_group": "Fm-3m", "property": "refractive index and optical absorption", "method": {"name": "r²SCAN+rVV10 by independent particles, moved to HSE06's gap, without excitons, local fields, phonons or spin–orbit coupling", "program": "dft", "known_error": "In our tests on 54 crystals with direct gaps over 1.2 eV, it missed the refractive index measured below the gap by 3% on average, while Abbe numbers were about a quarter too high, and absorption near the edge was often only half the measured."}, "notes": ["The onsets rest on HSE06's gap, which is too narrow in such halides, and leave out excitons, which lower a real edge and so take back part of that error. In our tests on five, that gap lay from 1.5 eV under the measured edge of absorption to 0.3 above it.", "The remaining notes are on the crystal's structure and ground state.", "Nearly all the compounds of Fr from which the hull is built are copies of like elements' compounds, so a missing competing phase is likelier than usual.", "The gap of a halide in r²SCAN+rVV10 is typically 25 to 35% too narrow, by our tests."], "values": {"refractive_index_at_long_wavelengths": 1.67, "electronic_permittivity": 2.78, "refractive_index_at_589_nm": 1.69, "abbe_number": 41, "onset_of_direct_absorption_at_1_per_μm_eV": 5.95, "onset_above_band_gap_eV": 0.21, "onset_of_direct_absorption_at_10_per_μm_eV": 6.04, "direct_absorption_at_589_nm_per_μm": 0, "efficiency_of_an_ideal_solar_cell_0.5_μm_thick_by_direct_absorption_percent": 0.0}, "structure": {"cell": {"a": 11.061}, "sites": [["Fr", "8c", 0.25, 0.25, 0.25], ["Rb", "4a", 0, 0, 0], ["Sc", "4b", 0.5, 0.5, 0.5], ["Cl", "24e", 0.276, 0, 0]], "relaxed_in": "r²SCAN+rVV10", "starting_structure": "a guess, made by putting other elements into another crystal's structure, with its cell estimated from like compounds, by learned potentials and a fit to DFT's volumes"}, "ground_state": {"method": "r²SCAN+rVV10", "program": "dft", "energy_above_hull_meV_per_atom": 6, "magnetic_order": "none"}, "notes_on_the_results": {"notes": ["Every transition is moved up by 1.15 eV, which makes the least direct gap 5.75 eV, as in HSE06. That is also its band gap, to within 0.02 eV.", "The transition across r²SCAN+rVV10's least direct gap, at X, is forbidden or nearly so: its Kane energy 2|p|²/m is under 0.01 eV. The first transition at that point whose mean Kane energy is 1 eV or more lies 0.33 eV higher.", "Up to 13 eV, the mean ε₂, smoothed by 0.1 eV, has 5 peaks, of which the lowest in energy and the most prominent are 3.8 at 6.4 eV, 3.1 at 7.7 eV, 4.4 at 8.9 eV and 2.8 at 12.7 eV."]}, "run_times": {"this_property": ["HSE06 single point with band energies (10 atoms, 16 k-points, bands at 2 k-points): 14 s on 16 vCPUs (Intel Xeon).", "r²SCAN+rVV10 single point with independent-particle optics, 2 runs (10 atoms, 4×4×4 k-mesh): 19 s (1 k-point for the optics, 37 empty bands) and 2.6 min (64 empty bands, k·p interpolation between the k-points) on 4 vCPUs (AMD EPYC).", "Together these used 16 vCPU-minutes."]}}